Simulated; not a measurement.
{"formula": "Y2CuB4O10", "space_group": "P2_1/c", "property": "infrared spectrum", "method": {"name": "r²SCAN, from the harmonic vibrations at Γ and the Born charges, with those charges from Berry phases, and with the electronic permittivity in HSE06", "program": "dft", "known_error": "In our tests of r²SCAN on 200 measured infrared and Raman lines of 41 crystals, half of the frequencies were within 1.6% and nine in ten within 7%, soft ones worst, but no intensity was compared with a measurement; none of those tests was on a magnet."}, "notes": ["In our tests HSE06's electronic permittivity was 5% below the measured one in MnO, and 7 to 25% below PBEsol+U's in four oxides.", "By symmetry, the optical modes are 24Ag + 24Bg, seen in Raman spectra alone; and 26Au + 25Bu, seen in infrared spectra alone.", "Only a few kinds of bond are examined in naming a mode's motion, so it may also stretch others.", "The lines are at their harmonic, transverse frequencies. Stability away from Γ wasn't calculated. Intensities are areas, averaged over directions and for a mole of the formula as it's written. A relative one has the largest as 100, and is null where symmetry forbids the line. Brackets give the direction of the field that is absorbed. Only the main shares of the kinetic energy are given.", "The remaining notes are on the crystal's structure and ground state.", "r²SCAN can choose the wrong magnetic order, or give one to a crystal that really has none."], "caution": "The crystal's structure or ground state is in some doubt; see the notes after the results.", "values": {"infrared_active_lines": 51, "strongest_line_cm-1": 1118, "its_intensity_km_per_mol": 3707, "total_intensity_km_per_mol": 15983, "highest_polar_longitudinal_frequency_cm-1": 1295, "lines": [{"frequency_cm-1": 112, "symmetry": "Au (∥ b)", "relative_intensity": 0, "raman_active": false, "kinetic_energy": "Y 53%, Cu 40%"}, {"frequency_cm-1": 121, "symmetry": "Bu (⊥ b)", "relative_intensity": 0, "raman_active": false, "kinetic_energy": "Cu 67%, Y 22%"}, {"frequency_cm-1": 129, "symmetry": "Ag", "relative_intensity": null, "raman_active": true, "kinetic_energy": "Y 90%"}, {"frequency_cm-1": 141, "symmetry": "Bg", "relative_intensity": null, "raman_active": true, "kinetic_energy": "Y 91%"}, {"frequency_cm-1": 142, "symmetry": "Au (∥ b)", "relative_intensity": 2, "raman_active": false, "kinetic_energy": "Y 70%, Cu 16%"}, {"frequency_cm-1": 153, "symmetry": "Ag", "relative_intensity": null, "raman_active": true, "kinetic_energy": "Y 80%, O 18%"}, {"frequency_cm-1": 163, "symmetry": "Au (∥ b)", "relative_intensity": 0, "raman_active": false, "kinetic_energy": "Cu 53%, O 24%, Y 18%"}, {"frequency_cm-1": 167, "symmetry": "Bu (⊥ b)", "relative_intensity": 2, "raman_active": false, "kinetic_energy": "Cu 41%, Y 41%, O 15%"}, {"frequency_cm-1": 180, "symmetry": "Ag", "relative_intensity": null, "raman_active": true, "kinetic_energy": "O 68%, Y 26%"}, {"frequency_cm-1": 186, "symmetry": "Bu (⊥ b)", "relative_intensity": 1, "raman_active": false, "kinetic_energy": "Cu 42%, Y 37%, O 19%"}, {"frequency_cm-1": 190, "symmetry": "Bg", "relative_intensity": null, "raman_active": true, "kinetic_energy": "O 71%, Y 25%"}, {"frequency_cm-1": 197, "symmetry": "Au (∥ b)", "relative_intensity": 0, "raman_active": false, "kinetic_energy": "Cu 61%, Y 21%"}, {"frequency_cm-1": 215, "symmetry": "Au (∥ b)", "relative_intensity": 1, "raman_active": false, "kinetic_energy": "Cu 54%, Y 24%, O 21%"}, {"frequency_cm-1": 216, "symmetry": "Bg", "relative_intensity": null, "raman_active": true, "kinetic_energy": "Y 70%, O 27%"}, {"frequency_cm-1": 222, "symmetry": "Ag", "relative_intensity": null, "raman_active": true, "kinetic_energy": "O 49%, Y 39%"}, {"frequency_cm-1": 235, "symmetry": "Bu (⊥ b)", "relative_intensity": 3, "raman_active": false, "kinetic_energy": "O 51%, Cu 30%"}, {"frequency_cm-1": 235, "symmetry": "Bg", "relative_intensity": null, "raman_active": true, "kinetic_energy": "Y 50%, O 48%"}, {"frequency_cm-1": 243, "symmetry": "Au (∥ b)", "relative_intensity": 14, "raman_active": false, "kinetic_energy": "Y 49%, O 40%"}, {"frequency_cm-1": 246, "symmetry": "Ag", "relative_intensity": null, "raman_active": true, "kinetic_energy": "O 49%, Y 42%"}, {"frequency_cm-1": 246, "symmetry": "Bg", "relative_intensity": null, "raman_active": true, "kinetic_energy": "O 62%, Y 32%"}, {"frequency_cm-1": 258, "symmetry": "Bu (⊥ b)", "relative_intensity": 8, "raman_active": false, "kinetic_energy": "Y 61%, O 31%"}, {"frequency_cm-1": 265, "symmetry": "Bu (⊥ b)", "relative_intensity": 2, "raman_active": false, "kinetic_energy": "O 71%"}, {"frequency_cm-1": 268, "symmetry": "Au (∥ b)", "relative_intensity": 1, "raman_active": false, "kinetic_energy": "O 78%"}, {"frequency_cm-1": 290, "symmetry": "Bu (⊥ b)", "relative_intensity": 12, "raman_active": false, "kinetic_energy": "O 56%, Y 18%, Cu 15%"}, {"frequency_cm-1": 304, "symmetry": "Bg", "relative_intensity": null, "raman_active": true, "kinetic_energy": "O 76%, Y 16%"}, {"frequency_cm-1": 316, "symmetry": "Ag", "relative_intensity": null, "raman_active": true, "kinetic_energy": "O 85%"}, {"frequency_cm-1": 321, "symmetry": "Bu (⊥ b)", "relative_intensity": 12, "raman_active": false, "kinetic_energy": "O 52%, Cu 40%"}, {"frequency_cm-1": 323, "symmetry": "Au (∥ b)", "relative_intensity": 0, "raman_active": false, "kinetic_energy": "O 81%"}, {"frequency_cm-1": 335, "symmetry": "Ag", "relative_intensity": null, "raman_active": true, "kinetic_energy": "O 86%"}, {"frequency_cm-1": 352, "symmetry": "Ag", "relative_intensity": null, "raman_active": true, "kinetic_energy": "O 77%, B 21%"}, {"frequency_cm-1": 360, "symmetry": "Bg", "relative_intensity": null, "raman_active": true, "kinetic_energy": "O 86%"}, {"frequency_cm-1": 368, "symmetry": "Au (∥ b)", "relative_intensity": 0, "raman_active": false, "kinetic_energy": "O 83%"}, {"frequency_cm-1": 372, "symmetry": "Bu (⊥ b)", "relative_intensity": 6, "raman_active": false, "kinetic_energy": "O 83%"}, {"frequency_cm-1": 390, "symmetry": "Bg", "relative_intensity": null, "raman_active": true, "kinetic_energy": "O 81%, B 19%"}, {"frequency_cm-1": 399, "symmetry": "Ag", "relative_intensity": null, "raman_active": true, "kinetic_energy": "O 88%"}, {"frequency_cm-1": 404, "symmetry": "Au (∥ b)", "relative_intensity": 1, "raman_active": false, "kinetic_energy": "O 85%"}, {"frequency_cm-1": 411, "symmetry": "Au (∥ b)", "relative_intensity": 1, "raman_active": false, "kinetic_energy": "O 73%"}, {"frequency_cm-1": 418, "symmetry": "Bg", "relative_intensity": null, "raman_active": true, "kinetic_energy": "O 86%"}, {"frequency_cm-1": 418, "symmetry": "Ag", "relative_intensity": null, "raman_active": true, "kinetic_energy": "O 92%"}, {"frequency_cm-1": 422, "symmetry": "Bu (⊥ b)", "relative_intensity": 1, "raman_active": false, "kinetic_energy": "O 93%"}, {"frequency_cm-1": 458, "symmetry": "Au (∥ b)", "relative_intensity": 0, "raman_active": false, "kinetic_energy": "O 82%"}, {"frequency_cm-1": 460, "symmetry": "Bg", "relative_intensity": null, "raman_active": true, "kinetic_energy": "O 86%"}, {"frequency_cm-1": 468, "symmetry": "Ag", "relative_intensity": null, "raman_active": true, "kinetic_energy": "O 88%"}, {"frequency_cm-1": 469, "symmetry": "Bg", "relative_intensity": null, "raman_active": true, "kinetic_energy": "O 77%, B 21%"}, {"frequency_cm-1": 474, "symmetry": "Bu (⊥ b)", "relative_intensity": 0, "raman_active": false, "kinetic_energy": "O 89%"}, {"frequency_cm-1": 488, "symmetry": "Au (∥ b)", "relative_intensity": 0, "raman_active": false, "kinetic_energy": "O 84%"}, {"frequency_cm-1": 499, "symmetry": "Ag", "relative_intensity": null, "raman_active": true, "kinetic_energy": "O 97%"}, {"frequency_cm-1": 500, "symmetry": "Bu (⊥ b)", "relative_intensity": 5, "raman_active": false, "kinetic_energy": "O 86%"}, {"frequency_cm-1": 503, "symmetry": "Bg", "relative_intensity": null, "raman_active": true, "kinetic_energy": "O 94%"}, {"frequency_cm-1": 530, "symmetry": "Au (∥ b)", "relative_intensity": 0, "raman_active": false, "kinetic_energy": "O 85%"}, {"frequency_cm-1": 571, "symmetry": "Ag", "relative_intensity": null, "raman_active": true, "kinetic_energy": "O 87%"}, {"frequency_cm-1": 576, "symmetry": "Bg", "relative_intensity": null, "raman_active": true, "kinetic_energy": "O 66%, B 33%"}, {"frequency_cm-1": 579, "symmetry": "Bu (⊥ b)", "relative_intensity": 0, "raman_active": false, "kinetic_energy": "O 82%, B 16%"}, {"frequency_cm-1": 588, "symmetry": "Au (∥ b)", "relative_intensity": 6, "raman_active": false, "kinetic_energy": "O 88%"}, {"frequency_cm-1": 601, "symmetry": "Bu (⊥ b)", "relative_intensity": 5, "raman_active": false, "kinetic_energy": "O 86%"}, {"frequency_cm-1": 606, "symmetry": "Bg", "relative_intensity": null, "raman_active": true, "kinetic_energy": "O 94%"}, {"frequency_cm-1": 620, "symmetry": "Bu (⊥ b)", "relative_intensity": 1, "raman_active": false, "kinetic_energy": "O 84%, B 16%"}, {"frequency_cm-1": 626, "symmetry": "Ag", "relative_intensity": null, "raman_active": true, "kinetic_energy": "O 91%"}, {"frequency_cm-1": 640, "symmetry": "Bu (⊥ b)", "relative_intensity": 9, "raman_active": false, "kinetic_energy": "O 87%"}, {"frequency_cm-1": 644, "symmetry": "Ag", "relative_intensity": null, "raman_active": true, "kinetic_energy": "O 74%, B 25%"}, {"frequency_cm-1": 646, "symmetry": "Au (∥ b)", "relative_intensity": 0, "raman_active": false, "kinetic_energy": "O 94%"}, {"frequency_cm-1": 667, "symmetry": "Au (∥ b)", "relative_intensity": 2, "raman_active": false, "kinetic_energy": "O 78%, B 21%"}, {"frequency_cm-1": 672, "symmetry": "Bu (⊥ b)", "relative_intensity": 0, "raman_active": false, "kinetic_energy": "O 75%, B 24%"}, {"frequency_cm-1": 677, "symmetry": "Bg", "relative_intensity": null, "raman_active": true, "kinetic_energy": "O 79%, B 20%"}, {"frequency_cm-1": 693, "symmetry": "Ag", "relative_intensity": null, "raman_active": true, "kinetic_energy": "B 60%, O 40%", "motion": "stretches B–O"}, {"frequency_cm-1": 710, "symmetry": "Ag", "relative_intensity": null, "raman_active": true, "kinetic_energy": "O 91%"}, {"frequency_cm-1": 711, "symmetry": "Au (∥ b)", "relative_intensity": 56, "raman_active": false, "kinetic_energy": "B 59%, O 40%", "motion": "stretches B–O"}, {"frequency_cm-1": 719, "symmetry": "Bg", "relative_intensity": null, "raman_active": true, "kinetic_energy": "O 63%, B 37%"}, {"frequency_cm-1": 722, "symmetry": "Au (∥ b)", "relative_intensity": 11, "raman_active": false, "kinetic_energy": "O 76%, B 23%"}, {"frequency_cm-1": 732, "symmetry": "Bg", "relative_intensity": null, "raman_active": true, "kinetic_energy": "O 71%, B 29%", "motion": "stretches B–O"}, {"frequency_cm-1": 763, "symmetry": "Bu (⊥ b)", "relative_intensity": 9, "raman_active": false, "kinetic_energy": "O 54%, B 46%", "motion": "stretches B–O"}, {"frequency_cm-1": 771, "symmetry": "Bg", "relative_intensity": null, "raman_active": true, "kinetic_energy": "O 94%"}, {"frequency_cm-1": 772, "symmetry": "Au (∥ b)", "relative_intensity": 1, "raman_active": false, "kinetic_energy": "O 90%"}, {"frequency_cm-1": 781, "symmetry": "Ag", "relative_intensity": null, "raman_active": true, "kinetic_energy": "O 78%, B 22%"}, {"frequency_cm-1": 797, "symmetry": "Bu (⊥ b)", "relative_intensity": 37, "raman_active": false, "kinetic_energy": "O 50%, B 50%", "motion": "stretches B–O"}, {"frequency_cm-1": 803, "symmetry": "Bg", "relative_intensity": null, "raman_active": true, "kinetic_energy": "O 71%, B 29%"}, {"frequency_cm-1": 803, "symmetry": "Ag", "relative_intensity": null, "raman_active": true, "kinetic_energy": "B 59%, O 41%", "motion": "stretches B–O"}, {"frequency_cm-1": 809, "symmetry": "Bu (⊥ b)", "relative_intensity": 53, "raman_active": false, "kinetic_energy": "O 56%, B 43%", "motion": "stretches B–O"}, {"frequency_cm-1": 816, "symmetry": "Au (∥ b)", "relative_intensity": 5, "raman_active": false, "kinetic_energy": "O 73%, B 27%"}, {"frequency_cm-1": 862, "symmetry": "Au (∥ b)", "relative_intensity": 1, "raman_active": false, "kinetic_energy": "B 75%, O 24%", "motion": "stretches B–O"}, {"frequency_cm-1": 866, "symmetry": "Bu (⊥ b)", "relative_intensity": 4, "raman_active": false, "kinetic_energy": "O 81%, B 18%", "motion": "stretches B–O"}, {"frequency_cm-1": 896, "symmetry": "Ag", "relative_intensity": null, "raman_active": true, "kinetic_energy": "B 70%, O 30%", "motion": "stretches B–O"}, {"frequency_cm-1": 928, "symmetry": "Bg", "relative_intensity": null, "raman_active": true, "kinetic_energy": "B 75%, O 25%", "motion": "stretches B–O"}, {"frequency_cm-1": 941, "symmetry": "Ag", "relative_intensity": null, "raman_active": true, "kinetic_energy": "O 96%", "motion": "stretches B–O"}, {"frequency_cm-1": 947, "symmetry": "Au (∥ b)", "relative_intensity": 18, "raman_active": false, "kinetic_energy": "B 63%, O 37%", "motion": "stretches B–O"}, {"frequency_cm-1": 949, "symmetry": "Bu (⊥ b)", "relative_intensity": 6, "raman_active": false, "kinetic_energy": "B 52%, O 48%", "motion": "stretches B–O"}, {"frequency_cm-1": 979, "symmetry": "Bu (⊥ b)", "relative_intensity": 2, "raman_active": false, "kinetic_energy": "B 88%", "motion": "stretches B–O"}, {"frequency_cm-1": 982, "symmetry": "Ag", "relative_intensity": null, "raman_active": true, "kinetic_energy": "B 88%", "motion": "stretches B–O"}, {"frequency_cm-1": 1000, "symmetry": "Bg", "relative_intensity": null, "raman_active": true, "kinetic_energy": "B 63%, O 36%", "motion": "stretches B–O"}, {"frequency_cm-1": 1003, "symmetry": "Au (∥ b)", "relative_intensity": 5, "raman_active": false, "kinetic_energy": "B 70%, O 29%", "motion": "stretches B–O"}, {"frequency_cm-1": 1018, "symmetry": "Bg", "relative_intensity": null, "raman_active": true, "kinetic_energy": "B 61%, O 38%", "motion": "stretches B–O"}, {"frequency_cm-1": 1022, "symmetry": "Bu (⊥ b)", "relative_intensity": 14, "raman_active": false, "kinetic_energy": "B 63%, O 36%", "motion": "stretches B–O"}, {"frequency_cm-1": 1035, "symmetry": "Ag", "relative_intensity": null, "raman_active": true, "kinetic_energy": "B 74%, O 26%", "motion": "stretches B–O"}, {"frequency_cm-1": 1046, "symmetry": "Bg", "relative_intensity": null, "raman_active": true, "kinetic_energy": "B 72%, O 27%", "motion": "stretches B–O"}, {"frequency_cm-1": 1061, "symmetry": "Au (∥ b)", "relative_intensity": 0, "raman_active": false, "kinetic_energy": "B 70%, O 29%", "motion": "stretches B–O"}, {"frequency_cm-1": 1078, "symmetry": "Au (∥ b)", "relative_intensity": 5, "raman_active": false, "kinetic_energy": "B 64%, O 36%", "motion": "stretches B–O"}, {"frequency_cm-1": 1095, "symmetry": "Ag", "relative_intensity": null, "raman_active": true, "kinetic_energy": "B 72%, O 28%", "motion": "stretches B–O"}, {"frequency_cm-1": 1104, "symmetry": "Bg", "relative_intensity": null, "raman_active": true, "kinetic_energy": "B 66%, O 34%", "motion": "stretches B–O"}, {"frequency_cm-1": 1118, "symmetry": "Bu (⊥ b)", "relative_intensity": 100, "raman_active": false, "kinetic_energy": "B 78%, O 22%", "motion": "stretches B–O"}]}, "structure": {"cell": {"a": 4.567, "b": 7.258, "c": 9.321, "beta": 90.58}, "sites": [["Y", "4e", 0.0035, 0.1042, 0.6659], ["Cu", "2a", 0, 0, 0], ["B", "4e", 0.4615, 0.7336, 0.082], ["B", "4e", 0.4711, 0.0987, 0.1603], ["O", "4e", 0.2155, 0.5894, 0.3365], ["O", "4e", 0.2315, 0.6125, 0.0432], ["O", "4e", 0.3224, 0.5864, 0.6374], ["O", "4e", 0.3432, 0.1675, 0.2982], ["O", "4e", 0.3563, 0.2203, 0.0447]], "relaxed_in": "r²SCAN", "starting_structure": "a guess, made by putting other elements into another crystal's structure, and relaxing or resizing it with learned potentials"}, "ground_state": {"method": "r²SCAN", "program": "dft", "energy_above_hull_meV_per_atom": 3, "magnetic_order": "ferromagnetic", "kind_of_order_is_decided_in_this_method": false}, "notes_on_the_results": {"notes": ["The Born charges, as means over directions and each element's atoms, are 3.79 for Y, 1.90 for Cu, 2.57 for B and −1.98 for O. A line's dipole needn't follow from the mean Born charges, since their principal values run from 1.54 to 2.26 for Cu and from −2.86 to −1.27 for O.", "The remaining notes are on the crystal's structure and ground state.", "The magnetic order is undecided, since the lowest states are too close to rank with confidence.", "Without a U, the gap in r²SCAN of a compound with moments on an open d shell can be several times too narrow."]}, "run_times": {"this_property": ["r²SCAN finite-difference Γ-point phonons with their ground state (34 atoms, 72 k-points, spin-polarised): 14 min on 16 vCPUs (AMD EPYC).", "r²SCAN single point with Berry-phase polarisation, 52 runs (34 atoms, 160 k-points, spin-polarised): 31 to 84 s each on 16 vCPUs, summing to 58 min.", "HSE06 single point (34 atoms, 36 k-points, spin-polarised): 72 s on 16 vCPUs (AMD EPYC).", "HSE06 DFPT permittivity and Born charges with their ground state (34 atoms, 36 k-points, further k-points of its own for the field's response, spin-polarised): 8.7 min on 32 vCPUs (AMD EPYC).", "Together these used 24 vCPU-hours."]}}